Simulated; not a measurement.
{"formula": "NiO", "space_group": "Fm-3m", "property": "the electronic and static permittivities, Born charges and optical vibrations at Γ", "method": {"name": "the dielectric response, starting from the crystal as relaxed in r²SCAN+rVV10", "program": "our DFT code", "run_in": "r²SCAN+rVV10, with HSE06's ε∞", "as_run": ["Our DFT code calculated the vibrations at Γ and the Born charges in r²SCAN+rVV10, from the forces and the Berry phases with atoms moved, for the relaxed crystal, in its magnetic order and averaged over that order's domains. Perturbation theory here doesn't take that functional with spin, so the electronic permittivity is HSE06's, on the same structure. In our tests HSE06's electronic permittivity was 5% below the measured one in MnO, and 7 to 25% below PBEsol+U's in four oxides."], "by_quantity": ["birefringence: HSE06, on the structure from r²SCAN+rVV10, of the electrons alone, at long wavelengths; in size", "electronic permittivity: HSE06, on the structure from r²SCAN+rVV10", "refractive index: HSE06, on the structure from r²SCAN+rVV10, of the electrons alone, at long wavelengths"], "in_general": "Perturbation theory gives the electronic permittivity and, except in most magnets, the Born charges. Where it can't take the ground state's functional, another stands in. Harmonic vibrations give the ions' part. Against measurements, r²SCAN's electronic permittivity was typically 5% off (HSE06's 2%), at worst 31% high or 66% low, and the top frequency 3%. Across 120 crystals, r²SCAN's static permittivity was typically 4% off below 20, and 21% above. Our DFT code gives the electrons' response and force constants. A repeat uses VASP. Our own scripts take slopes where runs give only forces or Berry phases, impose symmetry and sum rules, find the modes, and apply Gonze and Lee's formulas."}, "notes": ["Our DFT code calculated the vibrations at Γ and the Born charges in r²SCAN+rVV10, from the forces and the Berry phases with atoms moved, for the relaxed crystal, in its magnetic order and averaged over that order's domains. Perturbation theory here doesn't take that functional with spin, so the electronic permittivity is HSE06's, on the same structure. In our tests HSE06's electronic permittivity was 5% below the measured one in MnO, and 7 to 25% below PBEsol+U's in four oxides."], "values": {"electronic_permittivity": "5.12 (in HSE06, on the structure from r²SCAN+rVV10)", "static_permittivity": 12.0, "refractive_index": "2.263 (in HSE06, on the structure from r²SCAN+rVV10)", "birefringence": "0 (in HSE06, on the structure from r²SCAN+rVV10)", "lowest_optical_vibration_at_Γ_in_cm⁻¹": "396 (in r²SCAN+rVV10)", "highest_vibration_at_Γ_without_the_longitudinal_shift_in_cm⁻¹": "396 (in r²SCAN+rVV10)", "highest_vibration_at_Γ_with_the_longitudinal_shift_in_cm⁻¹": 605}, "structure": {"cell": {"a": 4.15}, "sites": [["Ni", "4a", 0, 0, 0], ["O", "4b", 0.5, 0.5, 0.5]], "relaxed_in": "r²SCAN+rVV10", "starting_structure": "a measured one from the Crystallography Open Database"}, "notes_on_the_results": {"notes": ["Electronic permittivity ε∞, with the ions held: 5.12. Well below the gap and above the vibrations, the mean gives a refractive index of 2.263.", "Born charges in e, as means over directions: Ni +2.21, O −2.21.", "Static permittivity, with the ions free and the cell held: 12.0. The ions' part comes from the vibration at 396 cm⁻¹, whose kinetic energy is 79% O and 21% Ni.", "Optical vibrations at Γ, without the longitudinal shift, in cm⁻¹: 396* (×3). Those marked * are infrared-active. With the field that a long polar wave brings, the highest frequency in any direction is 605 cm⁻¹.", "For comparison, the crystal was relaxed again and calculated wholly in PBEsol, with a U of 6.2 eV on Ni, without dispersion forces. Its volume there is 2.2% larger. That gives a mean electronic permittivity of 5.80 and a static one of 12.7, with the lowest vibration at 384 cm⁻¹."]}, "run_times": {"this_calculation": ["Our DFT code, r²SCAN+rVV10 finite-difference Γ-point phonons with their ground state (4 atoms, 500 k-points, spin-polarised): 3.3 min on 16 vCPUs (Intel Xeon).", "Our DFT code, r²SCAN+rVV10 single point with Berry-phase polarisation, 3 runs (4 atoms, 10×10×10 k-mesh, spin-polarised): 58 s to 2.0 min each on 4 vCPUs (Intel Xeon), summing to 4.9 min.", "Our DFT code, HSE06 single point (4 atoms, 108 k-points, spin-polarised): 8 s on 16 vCPUs (AMD EPYC).", "Our DFT code, HSE06 DFPT permittivity and Born charges with their ground state (4 atoms, 108 k-points, 144-point k-mesh for the field's response in a reduced basis, 48-point k-mesh for the exact exchange in that response, spin-polarised): 3.5 min on 16 vCPUs (AMD EPYC).", "Our DFT code, PBEsol+U single point, 2 runs (4 atoms, spin-polarised): 4 s (256 k-points) and 6 s (1,323 k-points) on 4 vCPUs (Intel Xeon).", "Our DFT code, PBEsol+U relaxation (4 atoms, 256 k-points, spin-polarised, 5 steps): 6 s on 4 vCPUs (Intel Xeon).", "Our DFT code, PBEsol+U single point with band energies, 2 runs (4 atoms, 1,323 k-points, spin-polarised): 4 s (bands at 24 k-points) and 9 s (bands at 155 k-points) on 4 vCPUs (Intel Xeon).", "Our DFT code, PBEsol+U DFPT Γ-point phonons, permittivity and Born charges with their ground state (4 atoms, 256 k-points, 256-point k-mesh for the field's response in a reduced basis, spin-polarised): 69 s on 4 vCPUs (Intel Xeon).", "Together these used 2.3 vCPU-hours."]}}